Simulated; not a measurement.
{"formula": "CaHI", "space_group": "P4/nmm", "property": "Seebeck coefficient against doping and temperature", "of": {"carriers": "electrons"}, "method": {"name": "Boltzmann equation at a constant relaxation time, on r²SCAN's bands with spin–orbit coupling and without rVV10", "program": "The DFT code and BoltzTraP2 26.3.1", "known_error": "In our only tests with gaps over 1 eV in r²SCAN, on three oxides and TiCoSb, whose gaps reach 2.2 eV, it fell short of all 14 measured coefficients, typically by a third. Our checks add no k-points between the lines that a note describes, so a value can occasionally be off by several times what they show, above all where many bands cross near an edge, as in a supercell."}, "notes": ["Each mass is that of one parabolic band with as many electrons and the same conductivity or Seebeck coefficient.", "The values without an axis are for grains of all orientations side by side.", "While one sign of carrier conducts, the coefficient depends on how the relaxation time changes with energy, and not on its length. The second set of values has scattering in proportion to the density of states, which in doped crystals missed measurements by more, nearly always falling short, and sometimes had the wrong sign.", "Doping only moves the Fermi level in the static crystal's bands, which is crude at 10²¹ per cm³. Phonon drag and polarons are left out, and whether the crystal can be so doped or so heated isn't calculated.", "The remaining notes are on the crystal's structure and ground state.", "The gap in r²SCAN+rVV10 is typically 20 to 30% too narrow, by our tests.", "With spin–orbit coupling a gap in r²SCAN+rVV10 is usually too narrow, so it needn't be nearer the real one than the gap without."], "values": {"net_doping_per_cm3": [1e+18, 1e+19, 1e+20, 1e+21], "seebeck_coefficient_microvolt_per_K": {"300 K": [-472, -277, -110, -41], "600 K": [-570, -373, -190, -84], "900 K": [-642, -444, -256, -122]}, "seebeck_coefficient_with_scattering_by_density_of_states_microvolt_per_K": {"300 K": [-425, -232, -73, -5], "600 K": [-510, -313, -129, -3], "900 K": [-562, -364, -173, -21]}, "seebeck_coefficient_by_axis_microvolt_per_K": {"a": {"300 K": [-472, -277, -109, -45], "600 K": [-571, -374, -191, -87], "900 K": [-644, -447, -259, -123]}, "c": {"300 K": [-473, -278, -110, -35], "600 K": [-569, -372, -187, -78], "900 K": [-638, -440, -251, -121]}}, "conductivity_over_relaxation_time_1e18_per_ohm_m_s": {"300 K": [0.052, 0.52, 5.0, 39], "600 K": [0.049, 0.49, 4.7, 37], "900 K": [0.044, 0.44, 4.3, 33]}, "conductivity_over_relaxation_time_by_axis_1e18_per_ohm_m_s": {"a": {"300 K": [0.047, 0.47, 4.5, 37], "600 K": [0.044, 0.44, 4.3, 35], "900 K": [0.04, 0.4, 3.9, 31]}, "c": {"300 K": [0.062, 0.62, 6.0, 43], "600 K": [0.059, 0.58, 5.7, 41], "900 K": [0.052, 0.52, 5.0, 37]}}, "fermi_level_above_the_conduction_band_bottom_eV": {"300 K": [-0.08, -0.01, 0.08, 0.33], "600 K": [-0.21, -0.09, 0.05, 0.31], "900 K": [-0.37, -0.19, 0.0, 0.27]}, "conductivity_mass_in_electron_masses": {"300 K": [0.54, 0.54, 0.56, 0.72], "600 K": [0.58, 0.58, 0.6, 0.76], "900 K": [0.64, 0.64, 0.66, 0.85]}, "seebeck_mass_in_electron_masses": {"300 K": [0.85, 0.85, 0.87, 1.4], "600 K": [0.91, 0.91, 0.95, 1.5], "900 K": [1.1, 1.1, 1.1, 1.5]}, "highest_power_factor_over_relaxation_time_1e10_W_per_m_K2_s": {"300 K": 6.7, "600 K": 26, "900 K": 50}, "doping_at_that_power_factor_per_cm3": {"300 K": 1e+21, "600 K": 1e+21, "900 K": 1e+21}, "seebeck_coefficient_at_that_power_factor_microvolt_per_K": {"300 K": -42, "600 K": -84, "900 K": -122}, "with_a_coefficient_of_at_least_100_microvolt_per_K": {"highest_power_factor_over_relaxation_time_1e10_W_per_m_K2_s": {"300 K": 6.1, "600 K": 23}, "doping_at_that_power_factor_per_cm3": {"300 K": 7e+19, "600 K": 5e+20}, "seebeck_coefficient_at_that_power_factor_microvolt_per_K": {"300 K": -130, "600 K": -101}}, "gap_of_these_bands_eV": 3.47}, "structure": {"origin_choice": 2, "cell": {"a": 4.002, "c": 8.773}, "sites": [["Ca", "2c", 0.25, 0.25, 0.1382], ["H", "2a", 0.75, 0.25, 0], ["I", "2c", 0.25, 0.25, 0.6826]], "relaxed_in": "r²SCAN+rVV10", "starting_structure": "a measured one from the Crystallography Open Database"}, "ground_state": {"method": "r²SCAN+rVV10", "program": "dft", "energy_above_hull_meV_per_atom": 0, "magnetic_order": "none"}, "notes_on_the_results": {"notes": ["The bands have a gap of 3.47 eV, against a gap of 3.67 eV without spin–orbit coupling.", "Within 0.3 eV of their bottom, the conduction bands have minima at M (one valley, shared by 2 bands) and at Z (one valley, 0.23 eV higher). Valleys with a barrier of under 15 meV between them count as one. Where two bands cross, the interpolation can make the crossing look like a valley.", "The sums count the calculated bands' states within 1.2 eV of the band edges, with BoltzTraP2's limit on the Fermi function's argument (fd._FD_XMAX) set to 60. For the second set, our script finds the mean squared velocity at each energy in bins of 0.005 meV, on up to eight randomly shifted k-meshes.", "BoltzTraP2 interpolated the bands from 445 k-points that symmetry leaves distinct, and misses further points near the edges by about 1 meV. The crystal's lattice planes lie up to 8.8 Å apart, so each k-point near a band edge was put on a line of 12 across the zone, at right angles to those planes. As a check, the sums were repeated with lines of half as many, and with a Fourier series that is smoother from one line to the next, each time with other random shifts. That changes the given tables of Seebeck coefficients and conductivities by 1% or less, with a coefficient's size taken as at least 86 μV/K and at most 500.", "The highest power factor is sought among the dopings of 10¹⁷ to 10²¹ per cm³ that give the coefficient the carriers' own sign, and leave the Fermi level within 0.5 eV of the gap. At 600 and 900 K it is still rising at one of those limits. At 300 and 600 K its coefficient is under 100 μV/K in size, so the carriers' own conduction of heat would leave a poor thermoelectric.", "The remaining notes are on the crystal's structure and ground state.", "Its volume ends 5% smaller than in the measured structure from which it began. The calculation leaves out thermal and zero-point expansion."]}, "run_times": {"this_property": ["r²SCAN single point, 2 runs (6 atoms): 5 s (64 k-points) and 7 s (294 k-points) on 4 vCPUs (AMD EPYC).", "r²SCAN single point with band energies, 2 runs (6 atoms, 64 k-points): 5 s (bands at 13 k-points) and 9 s (bands at 65 k-points) on 4 vCPUs (AMD EPYC).", "r²SCAN+SOC single point with band energies, 2 runs (6 atoms, 64 k-points): 14 s (bands at 40 k-points) and 20 s (bands at 116 k-points) on 16 vCPUs (Intel Xeon).", "r²SCAN+SOC single point with band energies (6 atoms, 64 k-points, bands at 36 k-points): 23 s on 4 vCPUs (Intel Xeon).", "r²SCAN+SOC single point with band energies, 2 runs (6 atoms, 64 k-points): 33 s (bands at 148 k-points) and 40 s (bands at 147 k-points) on 4 vCPUs (Intel Xeon).", "BoltzTraP2, band interpolation and Boltzmann transport, 3 runs (6 atoms, 8 bands): from 11 s (299 irreducible k-points) to 16 s (445 irreducible k-points) on 4 vCPUs (AMD EPYC), summing to 41 s.", "BoltzTraP2, band interpolation and search for valleys (6 atoms, 8 bands, 156 irreducible k-points): 3 s on 4 vCPUs (AMD EPYC).", "Together these used 20 vCPU-minutes."]}}